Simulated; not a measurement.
{"film": "Mo2N", "face": "β-Mo₂N(001)", "precursor": "MoH2Cp2", "co_reactants": ["NH3"], "abbreviations": {"CpH": "cyclopentadiene, C5H6", "Cp": "cyclopentadienyl, C5H5"}, "about": "A calculated cycle of thermal atomic layer deposition (ALD), in growth on one face of the film itself, so it says nothing of nucleation on another material. Its values are calculated, and use a measurement only where they say so. The precursor and the process may never have been tried, and volatility wasn't calculated. * marks an adsorbed species, (g) a gas and (s) a solid. Formulas show which atoms are joined, and no multiple bonds.", "caveat": "In rev-vdW-DF2's tests of this slab with Cl, CO and an adatom, a finer k-mesh than the energies' moved an energy of adsorption by up to 0.03 eV (1.3%), a wider cell (where the site was the same) by 0.01 eV (0.4%), and more held layers by 0.01 eV (0.6%), where the percentages are of those energies' mean size. In rev-vdW-DF2 3.5% of the bulk crystal's phonon modes are imaginary, down to 125i cm⁻¹, so it may distort, though this slab didn't. By that functional's static energies this ending would take up more N wherever the film is stable, so a lone fragment here binds to a face that would probably be partly covered. Vibrations are taken on a rigid slab, so by the reduced mass the stretch of a bond to one of its N, other than H's, can be a quarter or more too low. The film is taken to be this form of the crystal, though it may grow in another, or be amorphous.", "series": ["Thermal ALD on β-Mo₂N(001) with NH3, in which the metal's precursor changes", "Thermal ALD on β-Mo₂N(001) from MoH2Cp2, in which the co-reactant changes", "Thermal ALD from MoH2Cp2 and NH3, in which the film or its face changes"], "conditions": "MoH2Cp2 at 10 Pa for 2 s, then NH3 at 100 Pa for 10 s, each followed by 5 s in vacuum.", "method": {"slab": "The slab was cut from the crystal at rev-vdW-DF2's lattice (a = 4.244, c = 7.987 Å), and is 10.3 Å thick, with its lowest 67% of atoms held and Mo and N outermost. In rev-vdW-DF2 it had the lowest surface energy of 12 endings with the film's own formula, of 8 low-index faces that aren't polar, each in its smallest cell.", "dft": "Plane-wave PAW DFT in our DFT code. Each adsorbed fragment and each step was calculated alone on a slab about 11 to 14 Å wide. Learned potentials proposed poses and paths, and rev-vdW-DF2 gave the structures and the adsorbates' harmonic vibrations. r²SCAN+rVV10, optB88-vdW and RPBE are single points on those. optB88-vdW is close kin to rev-vdW-DF2, so their agreement shows little. RPBE has no dispersion, and can leave a molecule unbound on those structures, which acts as a false barrier to its landing, so its kinetics means little for bulky precursors.", "network": "The steps were listed by rule: the loss of each ligand, the scissions of small fragments, chosen transfers of H and of ligands, and the ways to volatile products. A step outside that list may be faster. A metal complex or silane that any of our cycles doses is taken only in the pose in which it lands, even where a step makes it on the face. Some have a form that is lower by 0.2 to about 2 eV, so such a step can be far too slow. A larger ligand breaks down only by the one or two routes that a rough search with the learned potential PET-MAD found easiest, and takes H in one order. That choice matters: for one Ru precursor, adding other cycles' carbon fragments cut the growth 7 to 600 times, and the precursor's own deposition thousands of times. On a nitride the metal can also take one NH3, or a fragment of it, which may have fewer H as ligands leave. It keeps that while its other ligands leave in one assumed order. The metal and its N then join a nitride as at a kink, bare or with one adsorbed O, or in the further run with one halogen, and nitrides can grow in every run. No N bridges two adsorbed metal atoms, and the slab's own N can be bonded to, but leaves only by way of the solid. An amine or a hydrazine gives the metal N only by breaking on the face. For crowding, species with only N, H and the metal count as a co-reactant's, whichever reactant brought their N.", "rates": "Harmonic transition-state theory, on the adsorbates' own modes less a saddle's lowest, with those under 50 cm⁻¹ raised to that, and ideal gases with their full entropy. There's no tunnelling, and equivalent paths count once. Diffusion and a molecule's landing in its adsorbed state are assumed to have no barrier. An atom joins or leaves a solid, with no barrier, as a bare adatom. On a flat face a lone one usually lies well above the solid, so the last ligand may leave more easily at a real step or island. A metal atom can also do so with one of the face's O, as at a kink, and in a further run with one halogen. Either can give etching, which may or may not be real. Where DFT's layers of a compound film's own elements, or of Al or Zn, gather into islands, atoms also pass straight between those and the solids, which can speed etching as well as growth, though a step's values are a lone adatom's. Other atoms first have to leave theirs.", "simulation": "Our own mean-field rate equations, with 15 sites a nm² and nothing fitted to measurements, ran from the clean face for up to 100 cycles. Residues can go on building up for thousands, so even a growth that isn't marked as still changing may later fall, or stop. By-products never return, one with a metal, Si or B but no C or H leaves no faster than its vapour pressure in that functional allows (where it isn't also a reactant, and the calculated solids and 100 Pa of O2 can make it up; RPBE's is often many powers of ten above the others', and can give false etching), and the face keeps its structure. In a cycle, residues stay on top and block the face, and a solid that their chemical potentials favour is only noted. The precursor was also run by itself, on the steps that all its cycles on this face share, and once more with its metal's carbides, nitrides, oxides and phosphides free to grow and one atomic layer of the film within reach. Any carbon of its own can also become graphite, with no barrier, in a third such run, and in no other. In those three its own O, and its N except on a nitride, are crowded as its other fragments are. No other solid has a surface of its own, so the model can miss the growth of an oxide that ends a real window. The cycles ended sooner only where they repeated exactly, or were very slow to integrate. Any others are marked as still changing if their deposit varied by over 5% plus 0.005 atoms a nm² in the last 30, unless they swing. A swing's mean can depend on the time steps. The metal and each calculated compound of the film's two elements can grow, with no barrier to nucleation or to mixing, though a bare metal atom reaches a compound only through its pure solid, and one atomic layer of the earlier film can react in each cycle, or in the whole of a reactant's run by itself. Many windows rest on that depth. Bare foreign adatoms that are under 1e-20 a site name no solid, unless the face also holds islands of them, or bare carbon chains.", "crowding": "A fragment's binding weakens as in DFT's layers of it, or of one with the same two or more atoms other than H, and steeply beyond the densest, which a small cell can make too sharp for a large ligand. Any other, and NH3, is raised by the layer's spreading pressure times its van der Waals footprint, and if it's volatile by at most its binding. Any attraction in DFT's layers is left out, unless single atoms gather into islands. A gas with a calculated vapour pressure counts as volatile above 1e-4 Pa, a sharp switch that can itself start or stop the growth. Only this cycle's own layers lend their curves, so another cycle on this face may crowd the same fragment differently. A molecule that may lie on top of the layer takes almost no room, so one that evaporates slowly can pile up past a layer. A metal complex's saddle is raised as its reactants are, and any other by the mean of its two sides. There are no hydrogen bonds between unlike species, so NH3 and H2O are hindered too much. In 5678 of our rev-vdW-DF2 calculations of a fragment or a saddle in a layer of another, made after this rule was chosen, the mean rise was 0.52 eV, and 0.80 eV by this rule, whose mean error was 0.50 eV (77% of the rises' mean size). 40% of those layers were of O, CO, Cl or F, and 75% on pure metals. A full layer can jam, since a step's products need their whole size in it, which can give a false lack of growth. Growth can be very sensitive to those sizes: making one residue 7% smaller cut one cycle's a hundredfold, and giving fragments that differ only in H their own sizes, in place of one, moved some onsets by over 200 K, in several functionals alike. The model also assumes that H crowds only H, that bare metal atoms crowd only each other, that a co-reactant's own O, N, halogen, Si, B, Al or Zn species crowd only each other (but for O beside a halide or oxide precursor), and that all the rest crowd each other. In DFT's layers those groups do crowd each other. The assumption stands in for a real layer's defects and for reactions on top of it, so the groups' amounts can add up to more than a real face holds. One further run has a single group. Where a layer was calculated in two cells, and its lone fragment binds more strongly in the wider one than in the narrower, that gain is left out, as is any smaller repulsion."}, "checks_against_measurements": ["This model missed our pass mark against published processes (70% of each outcome right, and temperatures within 50 K, better than guessing their median and 75% in order). So did an earlier version, whose cases guided its changes. It ran at its own doses, on flat faces, and is fitted to no case, but wasn't built blind to any. Growth counted, self-limited or not, at any temperature that the paper tried, unless one foreign solid stayed favoured. The figures are rev-vdW-DF2's. Its new cases are too few for a pass. Of 6 processes that grew the metal, it grew it in 3, but all of those are just old cases with one more dose. In 6 that grew an oxide or a nitride, it grew no metal, but nothing else either. For 7 precursors, its temperatures of decomposition were a mean 219 K from the published ones (42% of the absolute temperature; +162 K with its sign), or 120 K (23%; +40 K) if their carbon can become graphite, against 85 K for guessing their median. Many of the published ones are only upper bounds, and one is disputed. On the old cases, which are no test of the changes, it grew the metal in 19 of the 24 that did (RPBE in 4, and rev-vdW-DF2 in 2 if every adsorbate crowds every other), and wrongly in 3 of the 11 that didn't. It was off by 78 K (16%; +58 K) in 18 lowest reported temperatures of growth, against 47 K for guessing, and by 267 K (50%; +255 K) in 8 of decomposition, or 126 K (24%; +37 K) with graphite, against 86 K. Temperatures outside 50 to 650 °C count as those ends, and without graphite 9 of the 15 precursors didn't decompose below 650 °C. Most of the processes that grew the metal burn the ligands of Ru, Rh or Ir, and none confirms the model's growth from a chloride, or of a silicide or an aluminide.", "The model also missed our pass mark on published processes for Co, Cu, Ni, Pt, W and four nitrides, with no silicide or aluminide among them. They were listed beforehand, but the model was then changed after runs on closely related cycles, and a few weren't calculated. In rev-vdW-DF2 it grew the metal in 13 of 15 that did (7 if every adsorbate crowds every other, and 4 in RPBE), though two of those were only a Cu precursor's own decomposition. The count stayed at 13 until more of nitrogen's steps were added, which made it 14, but that came after these results had been seen, so the gain is no test. It grew the metal in just 2 of 12 more that had been set aside as poorer tests. It grew a conducting nitride in 2 of 10 that did, and only from 450 °C. Of 28 that gave an oxide, another nitride or nothing, it wrongly grew the conductor in 11 (4 with that crowding), and nothing in 14. With O₂ or O₃ as the only co-reactant, all 12 processes of Co, Cu, Ni and W really gave oxides, but it gave the metal in 7. It was off by a mean 122 K (23% of the absolute temperature; +89 K with its sign) in 11 lowest reported temperatures of growth, most of all on the nitrides, against 79 K for guessing their median. In 11 temperatures of decomposition, many only bounds and none on Cu or Ni, it was off by 264 K (51%; +264 K), or 135 K (26%; +84 K) with graphite, against 66 K. Those figures count as 650 °C the 2 that didn't grow below that, and the 7 that didn't decompose (1 with graphite).", "Against the tabulated enthalpies of 26 whole reactions of 12 precursors (halides, carbonyls and RuO₄), for each molecule of precursor, the mean absolute error was 1.57 eV (47% of the mean size) in rev-vdW-DF2, 1.59 (47%) in r²SCAN+rVV10, 1.94 (57%) in optB88-vdW and 1.76 (52%) in RPBE. Every one was too far uphill in every method, so the methods' spread doesn't show this error. VASP repeated three of them in all but RPBE, and was a further 0.05 to 0.36 eV uphill (2% to 13% of the error). In rev-vdW-DF2, 93 differences between them of over 0.3 eV (5.1 on average) were 15% off, and 95% had the right sign. So rev-vdW-DF2 missed our pass mark (0.5 eV and 15%). For 3 that burn two precursors' ligands, the mean absolute error was 5.53 eV (8.9% of the mean size) in rev-vdW-DF2, 4.46 (7.1%) in r²SCAN+rVV10, 5.67 (9.1%) in optB88-vdW and 4.88 (7.8%) in RPBE. So rev-vdW-DF2 missed our pass mark (the same).", "Against 15 barriers of small molecules on Ru, Rh, Ir and NiAl, derived from measurements (three are those of functionals that match molecular beams, one of them RPBE), the mean absolute error was 0.41 eV (46% of the mean size) in rev-vdW-DF2, 0.50 (55%) in r²SCAN+rVV10, 0.35 (39%) in optB88-vdW and 0.16 (18%) in RPBE. On average rev-vdW-DF2 put the 7 from the gas 0.56 eV (77%) too low, the 5 splittings on the surface 0.29 eV (31%) too low and the 3 recombinations 0.28 eV (22%) too high. In rev-vdW-DF2, 29 differences between them of over 0.2 eV (0.87 on average) were 58% off, and 86% had the right sign. So rev-vdW-DF2 missed our pass mark (0.2 eV and 25%, with differences under 50% off and 85% right in sign). RPBE met it. Trends between faces are barely tested. No measured case had a halogen, a precursor or a large ligand, or was on Mo or a silicide.", "Against 9 binding energies of H, O and small molecules on Ru, Rh and Ir, derived from measurements, the mean absolute error was 0.33 eV (29% of the mean size) in rev-vdW-DF2, 0.49 (43%) in r²SCAN+rVV10, 0.33 (29%) in optB88-vdW and 0.29 (25%) in RPBE. In rev-vdW-DF2, all of them were too strong. RPBE's error is mostly that of NH₃ and two alkanes, which it binds too weakly or not at all. In rev-vdW-DF2, 7 differences between them of over 0.2 eV (0.61 on average) were 25% off, and 100% had the right sign. So rev-vdW-DF2 missed our pass mark (0.2 eV and 25%, with differences under 50% off and 85% right in sign). Trends between faces are barely tested. No measured case had a halogen, a precursor or a large ligand, or was on Mo or a compound."], "this_network": {"fragments": 75, "steps": {"with a saddle": 119, "with no saddle on their lowest proposed path": 4, "with an estimated top": 7}, "layers": 14}, "how_steps_are_given": "Each functional's list is the reaction energy and the barrier (electronic, in eV), and log10 of the rate constant per second at 200, 300 and 400 °C. All are for the bare face, and count from reactants that lie apart, so crowding changes them. A rate is the constant times each reactant's coverage, and a landing's is for one site at its dose's pressure. The bonds and the prefactor are rev-vdW-DF2's, and the prefactor goes with the electronic barrier at 300 °C. The lists of fastest steps rank only scissions, chosen transfers and desorption, and not additions or most other reverse steps, which may be faster.", "cycle": {"simulation": "rev-vdW-DF2's at 625 °C", "outcome": "self-limited growth, off the film's composition, with solid C favoured", "its last cycle's balance for each Mo atom, to two figures, without traces but with side reactions, which an endless supply of gas can make huge": "MoH2Cp2(g) + 250 NH3(g) → 0.062 Mo2N(s) + 0.87 MoN(s) + 2.1 C2H2(g) + 5.7 HCN(g) + 380 H2(g) + 120 N2(g)", "route": "One closed route along that cycle's net flows, for one unit of MoN. Others run beside it, so its net reaction needn't be the balance.", "net": {"reaction": "MoH2Cp2(g) + 7 NH3(g) → MoN(s) + 2 C2H2(g) + 6 HCN(g) + 23/2 H2(g)", "electronic energy, and free energy at 200, 300 and 400 °C with each gas at 1 bar, in eV": {"rev-vdW-DF2": [16.18, 6.05, 4.48, 2.89], "r²SCAN+rVV10": [17.98, 7.85, 6.28, 4.68], "optB88-vdW": [15.29, 5.16, 3.59, 1.99], "RPBE": [15.52, 5.39, 3.82, 2.22]}, "agreement": "The functionals agree on the sign at 300 °C, where they differ by up to 2.69 eV, or 59% of its mean size."}, "doses": [{"dose": "MoH2Cp2", "sum": "MoH2Cp2(g) + 1/2 N* → 1/2 Mo2N(s) + 2 CCHCHCC* + 4 H2(g)", "steps": [{"step": "MoH2Cp2(g) → MoH2Cp2*", "rev-vdW-DF2": [-3.89, 0.0, 3.7, 3.7, 3.7], "r²SCAN+rVV10": [-4.25, 0.0, 3.7, 3.7, 3.7], "optB88-vdW": [-3.81, 0.0, 3.7, 3.7, 3.7], "RPBE": [-1.31, 0.0, 3.7, 3.7, 3.7]}, {"step": "MoH2Cp2* → MoH2(Cp)* + (Cp)*", "rev-vdW-DF2": [-0.38, 0.12, 12.0, 12.2, 12.4], "r²SCAN+rVV10": [-0.38, 0.13, 11.9, 12.2, 12.4], "optB88-vdW": [-0.39, 0.04, 12.8, 12.9, 13.0], "RPBE": [-0.51, 0.01, 13.0, 13.1, 13.1], "bonds_at_the_saddle": "Mo–C 3.11 Å", "log10_prefactor": 13.3}, {"step": "MoH2(Cp)* → MoH(Cp)* + H*", "rev-vdW-DF2": [0.13, 0.38, 9.3, 10.0, 10.5], "r²SCAN+rVV10": [0.2, 0.38, 9.4, 10.0, 10.5], "optB88-vdW": [0.23, 0.38, 9.4, 10.0, 10.5], "RPBE": [0.27, 0.46, 8.5, 9.3, 9.9], "bonds_at_the_saddle": "Mo–H 3.20 Å", "log10_prefactor": 13.4}, {"step": "MoH(Cp)* → Mo(Cp)* + H*", "rev-vdW-DF2": [0.36, 0.63, 7.3, 8.5, 9.3], "r²SCAN+rVV10": [0.37, 0.65, 7.0, 8.3, 9.1], "optB88-vdW": [0.29, 0.53, 8.3, 9.3, 10.0], "RPBE": [0.09, 0.36, 10.2, 10.8, 11.3], "bonds_at_the_saddle": "Mo–H 2.90 Å", "log10_prefactor": 14.0}, {"step": "Mo(Cp)* → Mo(cyclo[CCHCHCHCH])* + H*", "rev-vdW-DF2": [-0.02, 0.64, 7.1, 8.0, 8.7], "r²SCAN+rVV10": [0.07, 0.78, 5.7, 6.8, 7.7], "optB88-vdW": [0.16, 0.81, 5.3, 6.5, 7.4], "RPBE": [0.46, 1.1, 2.2, 3.9, 5.2], "bonds_at_the_saddle": "C–H 1.60 Å", "log10_prefactor": 13.6}, {"step": "Mo(cyclo[CCHCHCHCH])* → Mo* + cyclo[CCHCHCHCH]*", "note": "Its top is the highest of several saddles.", "rev-vdW-DF2": [0.6, 1.57, -2.6, 0.3, 2.3], "r²SCAN+rVV10": [0.79, 1.66, -3.6, -0.6, 1.6], "optB88-vdW": [0.58, 1.44, -1.3, 1.3, 3.2], "RPBE": [1.02, 1.42, -1.1, 1.5, 3.4], "bonds_at_the_saddle": "Mo–C 2.12 Å", "log10_prefactor": 14.0}, {"step": "(Cp)* → cyclo[CCHCHCHCH]* + H*", "rev-vdW-DF2": [-0.19, 0.61, 7.8, 8.8, 9.4], "r²SCAN+rVV10": [-0.19, 0.64, 7.5, 8.5, 9.2], "optB88-vdW": [-0.14, 0.63, 7.6, 8.6, 9.3], "RPBE": [-0.14, 0.61, 7.7, 8.7, 9.4], "bonds_at_the_saddle": "C–H 1.72 Å", "log10_prefactor": 14.1}, {"step": "cyclo[CCHCHCHCH]* → cyclo[CCCHCHCH]* + H*", "times": "2", "rev-vdW-DF2": [-0.08, 0.56, 8.4, 9.2, 9.9], "r²SCAN+rVV10": [-0.05, 0.59, 8.1, 9.0, 9.7], "optB88-vdW": [-0.03, 0.58, 8.1, 9.1, 9.7], "RPBE": [-0.04, 0.56, 8.3, 9.2, 9.8], "bonds_at_the_saddle": "C–H 1.75 Å", "log10_prefactor": 14.2}, {"step": "cyclo[CCCHCHCH]* → CHCHCHCC*", "times": "2", "rev-vdW-DF2": [0.0, 1.26, 0.4, 2.7, 4.3], "r²SCAN+rVV10": [-0.08, 1.32, -0.3, 2.1, 3.8], "optB88-vdW": [0.01, 1.29, 0.1, 2.4, 4.0], "RPBE": [0.1, 1.26, 0.5, 2.7, 4.3], "bonds_at_the_saddle": "C–C 2.07 Å", "log10_prefactor": 13.8}, {"step": "CHCHCHCC* → CCHCHCC* + H*", "times": "2", "rev-vdW-DF2": [0.24, 0.97, 4.8, 6.4, 7.5], "r²SCAN+rVV10": [0.42, 1.11, 3.4, 5.2, 6.5], "optB88-vdW": [0.34, 1.03, 4.2, 5.9, 7.1], "RPBE": [0.29, 0.96, 4.9, 6.5, 7.6], "bonds_at_the_saddle": "C–H 1.47 Å", "log10_prefactor": 15.0}, {"step": "2 H* → H2*", "times": "4", "rev-vdW-DF2": [0.37, 0.56, 6.6, 7.8, 8.6], "r²SCAN+rVV10": [0.29, 0.45, 7.8, 8.8, 9.4], "optB88-vdW": [0.26, 0.44, 7.8, 8.8, 9.4], "RPBE": [0.26, 0.42, 8.0, 8.9, 9.6], "bonds_at_the_saddle": "H–H 1.35 Å", "log10_prefactor": 12.7}, {"step": "H2* → H2(g)", "times": "4", "rev-vdW-DF2": [0.58, 0.58, 9.6, 10.5, 11.2], "r²SCAN+rVV10": [0.69, 0.69, 8.4, 9.5, 10.3], "optB88-vdW": [0.55, 0.55, 9.9, 10.7, 11.3], "RPBE": [0.33, 0.33, 12.3, 12.7, 13.0], "log10_prefactor": 15.6}, {"step": "Mo* → Mo(s)", "reaction_energy_eV": {"rev-vdW-DF2": -2.04, "r²SCAN+rVV10": -2.27, "optB88-vdW": -1.96, "RPBE": -2.14}}, {"step": "2 Mo(s) + N* → Mo2N(s)", "times": "1/2", "reaction_energy_eV": {"rev-vdW-DF2": 0.17, "r²SCAN+rVV10": 0.2, "optB88-vdW": 0.15, "RPBE": 0.36}}]}, {"dose": "NH3", "sum": "1/2 Mo2N(s) + 2 CCHCHCC* + 7 NH3(g) → MoN(s) + 2 C2H2(g) + 6 HCN(g) + 15/2 H2(g) + 1/2 N*", "steps": [{"step": "CCHCHCC* → CHCHCC* + C*", "times": "2", "rev-vdW-DF2": [-0.51, 0.8, 4.2, 5.6, 6.6], "r²SCAN+rVV10": [-0.61, 0.77, 4.5, 5.9, 6.8], "optB88-vdW": [-0.43, 0.94, 2.7, 4.3, 5.5], "RPBE": [-0.31, 1.02, 1.8, 3.6, 4.9], "bonds_at_the_saddle": "C–C 1.87 Å", "log10_prefactor": 12.6}, {"step": "CHCHCC* → CHCHC* + C*", "times": "2", "rev-vdW-DF2": [-0.28, 1.24, -0.2, 2.0, 3.7], "r²SCAN+rVV10": [-0.17, 1.29, -0.7, 1.7, 3.3], "optB88-vdW": [-0.25, 1.32, -1.1, 1.4, 3.1], "RPBE": [-0.31, 1.32, -1.0, 1.4, 3.1], "bonds_at_the_saddle": "C–C 1.86 Å", "log10_prefactor": 13.0}, {"step": "CHCHC* → C2H2* + C*", "times": "2", "rev-vdW-DF2": [-1.06, 0.61, 6.8, 7.8, 8.6], "r²SCAN+rVV10": [-1.07, 0.53, 7.6, 8.5, 9.2], "optB88-vdW": [-0.98, 0.75, 5.3, 6.6, 7.5], "RPBE": [-0.77, 0.68, 6.1, 7.2, 8.1], "bonds_at_the_saddle": "C–C 1.83 Å", "log10_prefactor": 13.2}, {"step": "C2H2* → C2H2(g)", "times": "2", "rev-vdW-DF2": [2.76, 2.76, -12.7, -7.6, -4.1], "r²SCAN+rVV10": [2.93, 2.93, -14.6, -9.2, -5.4], "optB88-vdW": [2.66, 2.66, -11.6, -6.7, -3.3], "RPBE": [1.91, 1.91, -3.7, -0.2, 2.3], "log10_prefactor": 16.6}, {"step": "NH3(g) → NH3*", "times": "7", "rev-vdW-DF2": [-1.28, 0.0, 5.3, 5.2, 5.2], "r²SCAN+rVV10": [-1.35, 0.0, 5.3, 5.2, 5.2], "optB88-vdW": [-1.3, 0.0, 5.3, 5.2, 5.2], "RPBE": [-0.73, 0.0, 5.3, 5.2, 5.2]}, {"step": "NH3* → NH2* + H*", "times": "7", "rev-vdW-DF2": [-0.25, 1.12, 2.8, 4.5, 5.7], "r²SCAN+rVV10": [-0.26, 1.17, 2.3, 4.1, 5.3], "optB88-vdW": [-0.2, 1.15, 2.4, 4.2, 5.4], "RPBE": [-0.05, 1.24, 1.5, 3.4, 4.8], "bonds_at_the_saddle": "N–H 1.48 Å", "log10_prefactor": 14.3}, {"step": "NH2* → NH* + H*", "times": "7", "rev-vdW-DF2": [-0.28, 1.1, 2.9, 4.7, 6.0], "r²SCAN+rVV10": [-0.14, 1.23, 1.5, 3.5, 5.0], "optB88-vdW": [-0.21, 1.15, 2.4, 4.3, 5.6], "RPBE": [-0.09, 1.25, 1.4, 3.4, 4.9], "bonds_at_the_saddle": "N–H 1.34 Å", "log10_prefactor": 14.4}, {"step": "NH* → H* + N*", "times": "7", "rev-vdW-DF2": [-0.07, 1.09, 2.9, 4.7, 6.0], "r²SCAN+rVV10": [-0.04, 1.09, 2.9, 4.7, 5.9], "optB88-vdW": [-0.01, 1.12, 2.5, 4.4, 5.7], "RPBE": [0.01, 1.11, 2.6, 4.5, 5.8], "bonds_at_the_saddle": "N–H 1.45 Å", "log10_prefactor": 14.3}, {"step": "Mo2N(s) + N* → 2 MoN(s)", "times": "1/2", "reaction_energy_eV": {"rev-vdW-DF2": 0.16, "r²SCAN+rVV10": 0.08, "optB88-vdW": 0.11, "RPBE": 0.35}}, {"step": "C* + N* → CN*", "times": "6", "rev-vdW-DF2": [0.98, 2.93, -18.0, -12.6, -8.7], "r²SCAN+rVV10": [0.88, 2.88, -17.5, -12.2, -8.4], "optB88-vdW": [0.94, 2.86, -17.3, -12.0, -8.3], "RPBE": [0.84, 2.73, -15.9, -10.8, -7.3], "bonds_at_the_saddle": "C–N 1.86 Å", "log10_prefactor": 13.2}, {"step": "CN* + H* → HCN*", "times": "6", "rev-vdW-DF2": [0.22, 0.49, 7.1, 8.1, 8.7], "r²SCAN+rVV10": [0.22, 0.46, 7.4, 8.3, 9.0], "optB88-vdW": [0.14, 0.46, 7.4, 8.3, 9.0], "RPBE": [0.16, 0.44, 7.6, 8.5, 9.1], "bonds_at_the_saddle": "C–H 1.55 Å", "log10_prefactor": 12.4}, {"step": "HCN* → HCN(g)", "times": "6", "rev-vdW-DF2": [2.39, 2.39, -8.5, -4.1, -1.0], "r²SCAN+rVV10": [2.56, 2.56, -10.2, -5.5, -2.2], "optB88-vdW": [2.3, 2.3, -7.4, -3.2, -0.3], "RPBE": [1.51, 1.51, 0.9, 3.7, 5.6], "log10_prefactor": 17.0}, {"step": "2 H* → H2*", "times": "15/2", "values": "as above"}, {"step": "H2* → H2(g)", "times": "15/2", "values": "as above"}]}]}, "competing_reactions": {"fastest_steps_of_each_reactant_and_ligand": {"MoH2Cp2*": [{"step": "MoH2Cp2* → MoH2(Cp)* + (Cp)*", "values": "as above"}, {"step": "MoH2Cp2* → MoHCp2* + H*", "rev-vdW-DF2": [0.23, 0.46, 9.0, 9.7, 10.3], "r²SCAN+rVV10": [0.29, 0.45, 9.1, 9.8, 10.4], "optB88-vdW": [0.29, 0.46, 8.9, 9.7, 10.3], "RPBE": [0.34, 0.52, 8.3, 9.2, 9.8], "bonds_at_the_saddle": "Mo–H 3.07 Å", "log10_prefactor": 13.8}, {"step": "MoH2Cp2* → MoH2(cyclo[CCHCHCHCH])(Cp)* + H*", "rev-vdW-DF2": [-0.25, 0.48, 8.7, 9.4, 9.9], "r²SCAN+rVV10": [-0.24, 0.53, 8.2, 9.0, 9.5], "optB88-vdW": [-0.23, 0.55, 8.0, 8.8, 9.3], "RPBE": [-0.18, 0.65, 7.0, 7.9, 8.6], "bonds_at_the_saddle": "C–H 1.53 Å", "log10_prefactor": 13.6}, {"step": "MoH2Cp2* → MoH2Cp2(g)", "rev-vdW-DF2": [3.89, 3.89, -23.7, -16.4, -11.2], "r²SCAN+rVV10": [4.25, 4.25, -27.6, -19.5, -13.9], "optB88-vdW": [3.81, 3.81, -23.0, -15.7, -10.7], "RPBE": [1.31, 1.31, 3.7, 6.3, 8.0], "log10_prefactor": 17.8}], "NH3*": [{"step": "NH3* + NH* → 2 NH2*", "rev-vdW-DF2": [0.03, 0.74, 5.2, 6.3, 7.1], "r²SCAN+rVV10": [-0.11, 0.61, 6.5, 7.4, 8.0], "optB88-vdW": [0.01, 0.73, 5.3, 6.4, 7.2], "RPBE": [0.04, 0.69, 5.6, 6.7, 7.4], "bonds_at_the_saddle": "N–H 1.39 Å, N–H 1.22 Å", "log10_prefactor": 12.8}, {"step": "NH3* + N* → NH2* + NH*", "rev-vdW-DF2": [-0.19, 0.85, 4.3, 5.6, 6.5], "r²SCAN+rVV10": [-0.21, 0.8, 4.8, 6.0, 6.9], "optB88-vdW": [-0.2, 0.87, 4.0, 5.3, 6.3], "RPBE": [-0.06, 0.88, 3.9, 5.3, 6.2], "bonds_at_the_saddle": "N–H 1.20 Å, N–H 1.45 Å", "log10_prefactor": 13.0}, {"step": "NH3* → NH3(g)", "rev-vdW-DF2": [1.28, 1.28, 2.6, 4.8, 6.3], "r²SCAN+rVV10": [1.35, 1.35, 1.9, 4.2, 5.7], "optB88-vdW": [1.3, 1.3, 2.5, 4.7, 6.2], "RPBE": [0.73, 0.73, 8.5, 9.7, 10.4], "log10_prefactor": 16.1}, {"step": "NH3* → NH2* + H*", "values": "as above"}], "(Cp)*": [{"step": "(Cp)* → cyclo[CCHCHCHCH]* + H*", "values": "as above"}]}, "the_precursor_alone": {"about": "One dose and purge of the precursor on the clean face at 400 °C, in rev-vdW-DF2's simulation.", "gases_given_off_less_taken_up_per_nm2": {"H2(g)": 7.8, "MoH2Cp2(g)": -1.9}, "left_on_each_nm2": {"N*": 5.0, "CCHCHCC*": 3.9}, "one_of_its_routes": "MoH2Cp2(g) → Mo(s) + 2 CCHCHCC* + 4 H2(g)", "steps": [{"step": "MoH2Cp2(g) → MoH2Cp2*", "values": "as above"}, {"step": "MoH2Cp2* → MoH2(Cp)* + (Cp)*", "values": "as above"}, {"step": "MoH2(Cp)* → MoH(Cp)* + H*", "values": "as above"}, {"step": "MoH(Cp)* → Mo(Cp)* + H*", "values": "as above"}, {"step": "Mo(Cp)* → Mo(cyclo[CCHCHCHCH])* + H*", "values": "as above"}, {"step": "Mo(cyclo[CCHCHCHCH])* → Mo* + cyclo[CCHCHCHCH]*", "values": "as above"}, {"step": "(Cp)* → cyclo[CCHCHCHCH]* + H*", "values": "as above"}, {"step": "cyclo[CCHCHCHCH]* → cyclo[CCCHCHCH]* + H*", "times": "2", "values": "as above"}, {"step": "cyclo[CCCHCHCH]* → CHCHCHCC*", "times": "2", "values": "as above"}, {"step": "CHCHCHCC* → CCHCHCC* + H*", "times": "2", "values": "as above"}, {"step": "2 H* → H2*", "times": "4", "values": "as above"}, {"step": "H2* → H2(g)", "times": "4", "values": "as above"}, {"step": "Mo* → Mo(s)", "values": "as above"}]}, "by_thermodynamics": {"about": "Each reactant's most favourable overall reaction by itself or with the film, whatever its rate, among the calculated solids and this network's gases, by rev-vdW-DF2's free energy at 300 °C.", "MoH2Cp2": {"reaction": "19 Mo2N(s) + MoH2Cp2(g) → 10 Mo2C(s) + 19 MoN(s) + 6 H2(g)", "electronic energy, and free energy at 200, 300 and 400 °C with each gas at 1 bar, in eV": {"rev-vdW-DF2": [-7.18, -10.01, -10.34, -10.67], "r²SCAN+rVV10": [-7.17, -10.0, -10.34, -10.66], "optB88-vdW": [-7.01, -9.84, -10.17, -10.5], "RPBE": [-4.32, -7.15, -7.49, -7.81]}, "agreement": "The functionals agree on the sign at 300 °C, where they differ by up to 2.85 eV, or 30% of its mean size."}, "NH3": {"reaction": "Mo2N(s) + NH3(g) → 2 MoN(s) + 3/2 H2(g)", "electronic energy, and free energy at 200, 300 and 400 °C with each gas at 1 bar, in eV": {"rev-vdW-DF2": [-0.3, -0.66, -0.67, -0.69], "r²SCAN+rVV10": [-0.24, -0.6, -0.61, -0.63], "optB88-vdW": [-0.39, -0.75, -0.76, -0.78], "RPBE": [0.36, 0.0, -0.01, -0.03]}, "agreement": "The functionals agree on the sign at 300 °C, where they differ by up to 0.75 eV, or 146% of its mean size."}}, "decomposition_in_the_gas": {"method": "Single points in Gaussian bases in our DFT code, on PBE0-D3(BJ) structures, for the single steps that a search with the learned potential OrbMol-v2 found likeliest. Saddles have transition-state theory's rates, and bonds that break without one a ceiling, from rejoining at every collision. The rates are for 10 Pa of the vapour in 100 Pa of N2, and are forward ones alone, so less is lost where the products rejoin. Surfaces, chains and routes of several steps aren't counted, and can be far faster. Against 5 measured rates of silanes' and aluminium alkyls' eliminations at high pressure, the rates were off by a mean factor of 18.1 in ωB97M-V, 19.8 in PBE0-D3(BJ) and 86.0 in r²SCAN-D4. As free-energy barriers, in ωB97M-V, 8 differences between them of over 0.2 eV (0.68 on average) were 29% off, and 100% had the right sign. So ωB97M-V missed our pass mark (tenfold, with differences under 50% off and 85% right in sign). No transition metal's rate was checked, nor the slowing at low pressure. These rates aren't in the simulation.", "MoH2Cp2": {"fastest_at_400_°C": "MoH2Cp2 → MoCp2 + H2", "doubts": ["Some of these results are doubtful; see the notes after them."], "log10 of a ceiling on the calculated channels' forward rate per second at 200, 300 and 400 °C": {"ωB97M-V": [-1.3, 1.6, 3.7], "PBE0-D3(BJ)": [-1.9, 1.2, 3.3], "r²SCAN-D4": [-2.4, 0.8, 3.0], "ωB97M(2)": [-4.0, -0.6, 1.8]}, "notes_on_the_results": {"doubts": ["The fastest channel, MoH2Cp2 → MoCp2 + H2, needs a change of spin, so its real rate may be lower by many powers of ten.", "CCSD(T)'s barrier of MoH2Cp2 → MoCp2 + H2 isn't given, as its restricted orbitals can't hold opposed spins."]}}, "NH3": {"fastest_at_400_°C": "NH3 → NH2 + H", "log10 of a ceiling on the calculated channels' forward rate per second at 200, 300 and 400 °C": {"ωB97M-V": [-38.2, -29.6, -23.6], "PBE0-D3(BJ)": [-36.8, -28.6, -22.7], "r²SCAN-D4": [-36.3, -28.1, -22.3], "ωB97M(2)": [-38.4, -29.8, -23.8], "CCSD(T)": [-37.9, -29.4, -23.5]}}}}, "simulated_growth": {"about": "Simulated every 25 °C. Growth is the metal's atoms a nm² in the last cycle, and counts from 0.15. It's unlimited, as in chemical vapour deposition, if it's over 30 or if a dose of the precursor by itself still deposits over a quarter as much after 200 to 1,900 s of it, on the shared steps, which lack any traps or routes that this cycle's add. That deposit may then still be changing, by tenfold or more. What one reactant deposits otherwise is named at about that share, and etching is a net loss of the metal. Such rates assume an endless supply of gas. Self-limited growth needn't be saturated, since the cycle may clear the residues that stop a reactant by itself. A window is where growth is self-limited, the metal's share of the deposit is within 9 at.% of the film's, the precursor doesn't go on depositing with its residues, and no foreign solid is named. One is named only if it's favoured at the end of every dose (in unlimited growth, of the precursor's), among the elements and the incomplete set of compounds, nearly all binary, that were calculated. The face also has to hold over one atom a nm² of each of its foreign elements, even if only in whole ligands, so a solid may be favoured within a window too. Of several, the one that gains most for each of its atoms is named, though another may be more stable. Where the cycles swing, and no solid passes that test in all of them, one that passes it in over half of them is named. Wherever growth passed those tests as self-limited, up to five cycles were also run with the precursor's dose 100 times as long, and likewise with that of any co-reactant with Al or Zn. The precursor's part of a deposit is its metal, and that co-reactant's is all the rest. Unless that part was then under 4.5 atoms a nm², or under 7.5 times the usual growth, whole runs followed with the dose 10 and 100 times as long, and one that swings gives its mean. A rise from one length to the next is steep if each usual dose's length adds over 0.15 atoms a nm², and over a quarter of the usual growth. Growth doesn't count as self-limited where that part passes 45 atoms a nm² (80 for the precursor on a metal, with a co-reactant of Si or B, or with one of Al or Zn where the precursor alone deposits under 0.15) with or after a steep rise, even if it then levels off. Where the hundredfold dose gave under 45, but over 13.5 and over 22.5 times the usual growth, a dose 1,000 times as long was run too, which counts only if its own rise is steep. All those runs start from the clean face, which a longer dose can poison sooner, so a rise can be missed. The amounts are given up to 400 °C, and not for the further runs. All four functionals put every checked deposition from a halide, a carbonyl or RuO4 too far uphill, by about half of its enthalpy's mean size, so a lack of growth, or etching, may be false even where they agree.", "doubt": "On a nitride the model has only some of the states through which a real cycle may run, and the metal has to lose its halogens and organic ligands before it joins the film. That can decide the outcome, so a lack of growth may be false. In rev-vdW-DF2 a deposit of another composition grows at 625 to 650 °C, which doesn't count as the film. At 625 °C the solids gain 0.93 N for each Mo. As the precursor lands, a ligand already lets go of much of its hold on the metal, so its binding includes that, and its first barriers aren't those of the whole molecule. Whether a search finds such a form is partly chance, and can make similar precursors' binding differ by over 2 eV. The precursor's carbon has no sink in the model's main runs, so any that stays shuts the face, and limits the growth by assumption. A lack of deposition by the precursor alone, or a window's upper end, is therefore no sign that it's stable. In the other limit, if its carbon can also become graphite with no barrier, which may be too easy, the precursor alone first goes on depositing at 300 °C in rev-vdW-DF2. Only bare C atoms and chains become graphite, so any other fragments can jam the face, and delay that by over 100 K. Near or below the simulated amounts of C* and N*, DFT's layers rebuild the face or react, so their saturation is unsure, and a real face may go on reacting.", "rev-vdW-DF2": {"outcomes": {"50 to 600 °C": "no growth of Mo2N, with solid C favoured", "625 to 650 °C": "self-limited growth, off the film's composition, with solid C favoured"}, "°C": [100, 150, 200, 250, 300, 350, 400], "Mo in a cycle": [0, 0, 0, 0, 0, 0, 0], "N in a cycle": [0, 0, 0, 0, 0, 0, 0], "Mo from the precursor alone, with no sink for its carbon": [0, 0, 0.02, 0, 0, 0, 0], "Mo from the precursor alone, if its residues can form solids, and its carbon graphite, with no barrier": [0, 0, 0.022, 0, 2.1, 2.3, 5.0], "still_changing_in_the_last_cycle": "50 °C", "C left in broken ligands by its first dose": [17, 19, 20, 20, 20, 20, 19], "at_400_°C_where_the_cycles_give_no_growth": {"left_on_each_nm2": {"N*": 11, "CCHCHCC*": 3.9, "C*": 0.05}}}, "r²SCAN+rVV10": {"outcomes": {"50 °C": "no growth of Mo2N, with solid MoC favoured", "75 to 575 °C": "no growth of Mo2N, with solid C favoured", "600 to 650 °C": "self-limited growth, off the film's composition, with solid C favoured"}, "°C": [100, 150, 200, 250, 300, 350, 400], "Mo in a cycle": [0, 0, 0.0062, 0, 0, 0, 0], "N in a cycle": [0, 0, 0.0062, 0, 0, 0, 0], "Mo from the precursor alone, with no sink for its carbon": [0, 0, 0, 0.015, 0, 0, 0], "Mo from the precursor alone, if its residues can form solids, and its carbon graphite, with no barrier": [0, 0, 0, 0.016, 0.62, 2.2, 3.7], "still_changing_in_the_last_cycle": "225 °C", "C left in broken ligands by its first dose": [11, 18, 19, 20, 20, 20, 20], "at_400_°C_where_the_cycles_give_no_growth": {"left_on_each_nm2": {"N*": 11, "CCHCHCC*": 3.9, "C*": 0.091}}}, "optB88-vdW": {"outcomes": {"50 to 575 °C": "no growth of Mo2N, with solid C favoured", "600 to 650 °C": "self-limited growth, off the film's composition, with solid C favoured"}, "°C": [100, 150, 200, 250, 300, 350, 400], "Mo in a cycle": [0, 0.006, 0, 0, 0, 0, 0], "N in a cycle": [0, 0.006, 0, 0, 0, 0, 0], "Mo from the precursor alone, with no sink for its carbon": [0, 0.0091, 0, 0, 0, 0, 0], "Mo from the precursor alone, if its residues can form solids, and its carbon graphite, with no barrier": [0, 0.0091, 0, 0, 1.1, 2.1, 3.0], "still_changing_in_the_last_cycle": "150 °C", "where_the_layer_swings_from_cycle_to_cycle_so_that_the_last_ones'_mean_is_given": "650 °C", "C left in broken ligands by its first dose": [19, 19, 20, 20, 19, 19, 19], "at_400_°C_where_the_cycles_give_no_growth": {"left_on_each_nm2": {"N*": 11, "CCHCHCC*": 3.8}}}, "RPBE": {"outcomes": {"50 °C": "no growth of Mo2N, with solid Mo2C favoured", "75 to 600 °C": "no growth of Mo2N, with solid C favoured", "625 to 650 °C": "no growth of Mo2N, with solid Mo2C favoured"}, "°C": [100, 150, 200, 250, 300, 350, 400], "Mo in a cycle": [0, 0, 0, 0, 0, 0, 0], "N in a cycle": [0, 0, 0, 0, 0.017, 0.011, 0], "Mo from the precursor alone, with no sink for its carbon": [0, 0.011, 0, 0, 0, 0, 0], "Mo from the precursor alone, if its residues can form solids, and its carbon graphite, with no barrier": [0, 0.013, 0, 0.14, 2.5, 11, 110], "still_changing_in_the_last_cycle": "350 and 525 °C", "C left in broken ligands by its first dose": [11, 14, 16, 15, 14, 14, 13], "at_400_°C_where_the_cycles_give_no_growth": {"left_on_each_nm2": {"C*": 6.7, "N*": 5.9, "CCHCHCC*": 0.41}, "most_limiting_step": "None was confirmed. Making NH3* → NH2* + H* ten times faster both ways raises the growth a few cycles later from 8.6e-07 to 5.7e-06, the most of 21 tried that pile up no residue, but that gain fades. Over the last 20 of 200 more cycles the mean growth is 1.2e-08 with that haste, and 1e-07 without. No other step was followed so long."}}, "rev-vdW-DF2, if every adsorbate crowds every other": {"50 to 600 °C": "no growth of Mo2N, with solid C favoured", "625 to 650 °C": "self-limited growth, with solid C favoured"}}, "one_simulated_cycle": {"about": "Cycle 35 of rev-vdW-DF2's simulation at 625 °C, on each nm². Only the largest amounts are given.", "doses": [{"dose": "MoH2Cp2", "gases_given_off_less_taken_up": {"H2(g)": 1.1, "MoH2Cp2(g)": -0.29, "N2(g)": 0.28, "C2H2(g)": 0.03, "HCN(g)": 0.027}, "left_after_its_purge": {"C*": 6.4, "N*": 5.6, "CCHCHCC*": 0.58, "C2*": 0.42}, "change_in_solids": {"MoN(s)": -1.4, "Mo2N(s)": 0.85}}, {"dose": "NH3", "gases_given_off_less_taken_up": {"H2(g)": 110, "NH3(g)": -72, "N2(g)": 35, "HCN(g)": 1.6, "C2H2(g)": 0.58}, "left_after_its_purge": {"C*": 6.7, "N*": 5.7, "C2*": 0.29}, "change_in_solids": {"MoN(s)": 1.7, "Mo2N(s)": -0.83}}]}, "simulated_window_up_to_400_°C": {"rev-vdW-DF2": "none", "r²SCAN+rVV10": "none", "optB88-vdW": "none", "RPBE": "none", "agreement": "No functional has one.", "rev-vdW-DF2, if every adsorbate crowds every other": "none"}}